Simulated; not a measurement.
{"formula": "Fe2MnGa", "space_group": "Fm-3m", "property": "magnetic order and moments", "units": {"net spin moment": "μB per formula unit", "spin moment of Fe": "μB", "spin moment of Mn": "μB"}, "notes": ["An atom's calculated moment is the spin within a sphere whose radius is about 0.4 of its shortest bond. That isn't what is measured: in an ionic crystal it leaves out part of the ion's spin, a tenth in one test. So no difference from a measured moment is worked out.", "A ground state's magnetic order is among collinear orders.", "A ground state's net spin moment is of the spins alone.", "A ground state's spin moment of Fe is of the spin within an atomic sphere.", "A ground state's spin moment of Mn is of the spin within an atomic sphere.", "A hybrid's magnetic order is among a few collinear orders from r²SCAN's search.", "The starting structure is a calculated one from the Materials Project, with 4 atoms in the primitive cell.", "Each ground state has the lowest of a few collinear magnetic orders, which needn't be the real crystal's.", "A method without structure_from relaxed the crystal itself. Its time sums all of its runs on this crystal, with any search of magnetic orders. A method with structure_from starts from that ground state, whose runs its time leaves out, and so does one with relaxed_again_from, which then relaxes the crystal by its own method. Runs on elements and free atoms, which many crystals share, are mostly left out too. Machines differ, so like runs' times can differ severalfold. K-points are counted before symmetry."], "calculated": {"the local density approximation": [{"method": "LDA", "program": "our DFT code", "qualified_as": {"net spin moment": "in its own antiferromagnetic order"}, "values": {"magnetic order": "antiferromagnetic", "net spin moment": 0.0, "spin moment of Fe": 0.0, "spin moment of Mn": 2.07}, "vCPU_hours": 1.5, "longest_run": "Our DFT code, LDA single point (16 atoms, 1,728 k-points, spin-polarised): 76 s on 16 vCPUs (AMD EPYC)"}], "GGAs": [{"method": "AM05", "program": "VASP 6.6.1", "qualified_as": {"net spin moment": "in its own antiferromagnetic order"}, "values": {"magnetic order": "antiferromagnetic", "net spin moment": 0.0, "spin moment of Fe": 0.0, "spin moment of Mn": 2.21}}, {"method": "BLYP", "program": "our DFT code", "qualified_as": {"net spin moment": "in its own antiferromagnetic order"}, "values": {"magnetic order": "antiferromagnetic", "net spin moment": 0.0, "spin moment of Fe": 0.07, "spin moment of Mn": 2.34}, "vCPU_hours": 0.3, "longest_run": "Our DFT code, BLYP relaxation (8 atoms, 2,048 k-points, spin-polarised, 5 steps): 17 s on 16 vCPUs (AMD EPYC)"}, {"method": "PBE", "program": "VASP 6.6.1", "qualified_as": {"net spin moment": "in its own antiferromagnetic order"}, "values": {"magnetic order": "antiferromagnetic", "net spin moment": 0.0, "spin moment of Fe": 0.0, "spin moment of Mn": 2.3}}, {"method": "PBE", "program": "our DFT code", "qualified_as": {"net spin moment": "in its own antiferromagnetic order"}, "values": {"magnetic order": "antiferromagnetic", "net spin moment": 0.0, "spin moment of Fe": 0.0, "spin moment of Mn": 2.3}, "vCPU_hours": 0.61, "longest_run": "Our DFT code, PBE single point with band energies (8 atoms, 2,744 k-points, bands at 348 k-points, spin-polarised): 40 s on 16 vCPUs (AMD EPYC)"}, {"method": "PBEsol", "program": "our DFT code", "qualified_as": {"net spin moment": "in its own antiferromagnetic order"}, "values": {"magnetic order": "antiferromagnetic", "net spin moment": 0.0, "spin moment of Fe": 0.0, "spin moment of Mn": 2.19}, "vCPU_hours": 1.2, "longest_run": "Our DFT code, PBEsol relaxation (16 atoms, 1,728 k-points, spin-polarised, 5 steps): 48 s on 16 vCPUs (AMD EPYC)"}, {"method": "PBEsol", "program": "VASP 6.6.1", "qualified_as": {"net spin moment": "in its own antiferromagnetic order"}, "values": {"magnetic order": "antiferromagnetic", "net spin moment": 0.0, "spin moment of Fe": 0.0, "spin moment of Mn": 2.19}}, {"method": "revPBE", "program": "our DFT code", "qualified_as": {"net spin moment": "in its own antiferromagnetic order"}, "values": {"magnetic order": "antiferromagnetic", "net spin moment": 0.0, "spin moment of Fe": 0.0, "spin moment of Mn": 2.38}, "vCPU_hours": 0.45, "longest_run": "Our DFT code, revPBE single point (8 atoms, 2,048 k-points, spin-polarised): 30 s on 4 vCPUs (AMD EPYC)"}, {"method": "RPBE", "program": "our DFT code", "qualified_as": {"net spin moment": "in its own antiferromagnetic order"}, "values": {"magnetic order": "antiferromagnetic", "net spin moment": 0.0, "spin moment of Fe": 0.0, "spin moment of Mn": 2.41}, "vCPU_hours": 0.65, "longest_run": "Our DFT code, RPBE relaxation (4 atoms, 9×9×9 k-mesh, spin-polarised, 9 steps): 54 s on 4 vCPUs (AMD EPYC)"}], "GGAs with dispersion forces": [{"method": "BEEF-vdW", "program": "VASP 6.6.1", "qualified_as": {"net spin moment": "in its own antiferromagnetic order"}, "values": {"magnetic order": "antiferromagnetic", "net spin moment": 0.0, "spin moment of Fe": 2.1, "spin moment of Mn": 2.5}}, {"method": "optB86b-vdW", "program": "VASP 6.6.1", "qualified_as": {"net spin moment": "in its own antiferromagnetic order"}, "values": {"magnetic order": "antiferromagnetic", "net spin moment": 0.0, "spin moment of Fe": 0.01, "spin moment of Mn": 2.27}}, {"method": "optB88-vdW", "program": "VASP 6.6.1", "qualified_as": {"net spin moment": "in its own antiferromagnetic order"}, "values": {"magnetic order": "antiferromagnetic", "net spin moment": 0.0, "spin moment of Fe": 0.04, "spin moment of Mn": 2.27}}, {"method": "PBE+D3", "program": "our DFT code", "qualified_as": {"net spin moment": "in its own antiferromagnetic order"}, "values": {"magnetic order": "antiferromagnetic", "net spin moment": 0.0, "spin moment of Fe": 0.0, "spin moment of Mn": 2.23}, "vCPU_hours": 0.52, "longest_run": "Our DFT code, PBE+D3 relaxation (4 atoms, 5,488 k-points, spin-polarised, 4 steps): 24 s on 4 vCPUs (AMD EPYC)"}, {"method": "rev-vdW-DF2", "program": "VASP 6.6.1", "qualified_as": {"net spin moment": "in its own antiferromagnetic order"}, "values": {"magnetic order": "antiferromagnetic", "net spin moment": 0.0, "spin moment of Fe": 0.02, "spin moment of Mn": 2.26}}, {"method": "revPBE+D3", "program": "our DFT code", "qualified_as": {"net spin moment": "in its own antiferromagnetic order"}, "values": {"magnetic order": "antiferromagnetic", "net spin moment": 0.0, "spin moment of Fe": 0.0, "spin moment of Mn": 2.24}, "vCPU_hours": 0.5, "longest_run": "Our DFT code, revPBE+D3 single point with band energies (8 atoms, 2,744 k-points, bands at 356 k-points, spin-polarised): 28 s on 16 vCPUs (AMD EPYC)"}, {"method": "rVV10", "program": "VASP 6.6.1", "qualified_as": {"net spin moment": "in its own antiferromagnetic order"}, "values": {"magnetic order": "antiferromagnetic", "net spin moment": 0.0, "spin moment of Fe": 0.0, "spin moment of Mn": 2.17}}, {"method": "vdW-DF-cx", "program": "VASP 6.6.1", "qualified_as": {"net spin moment": "in its own antiferromagnetic order"}, "values": {"magnetic order": "antiferromagnetic", "net spin moment": 0.0, "spin moment of Fe": 0.01, "spin moment of Mn": 2.25}}, {"method": "vdW-DF2", "program": "VASP 6.6.1", "qualified_as": {"net spin moment": "in its own antiferromagnetic order"}, "caution": "Some of these results are doubtful; see the notes after them.", "values": {"magnetic order": "antiferromagnetic", "net spin moment": 0.0, "spin moment of Fe": 0.16, "spin moment of Mn": 2.29}, "notes_on_the_results": {"notes": ["The order that is lowest in the list has no final run to set against this one, so the pattern of the opposed spins is in doubt."]}}, {"method": "vdW-DF3-opt2", "program": "VASP 6.6.1", "qualified_as": {"net spin moment": "in its own antiferromagnetic order"}, "values": {"magnetic order": "antiferromagnetic", "net spin moment": 0.0, "spin moment of Fe": 0.02, "spin moment of Mn": 2.24}}], "meta-GGAs": [{"method": "LAK", "program": "VASP 6.6.1", "values": {"magnetic order": "ferromagnetic", "net spin moment": 9.5, "spin moment of Fe": 3.13, "spin moment of Mn": 3.71}, "notes_on_the_results": {"notes": ["Its relaxed structure has space group I4/mmm, to within 0.1 Å."]}}, {"method": "MS2", "program": "VASP 6.6.1", "qualified_as": {"magnetic order": "undecided"}, "notes": ["In our tests on magnetic metals, MS2's runs in VASP on one structure settled in states up to 0.17 eV per atom apart."], "values": {"magnetic order": "ferrimagnetic", "net spin moment": 2.05, "spin moment of Fe": 1.22, "spin moment of Mn": 2.11}}, {"method": "OFR2", "program": "VASP 6.6.1", "qualified_as": {"net spin moment": "in its own antiferromagnetic order"}, "caution": "Some of these results are doubtful; see the notes after them.", "values": {"magnetic order": "antiferromagnetic", "net spin moment": 0.0, "spin moment of Fe": 0.26, "spin moment of Mn": 2.19}, "notes_on_the_results": {"notes": ["The order that is lowest in the list has no final run to set against this one, so the pattern of the opposed spins is in doubt."]}}, {"method": "revTPSS", "program": "VASP 6.6.1", "qualified_as": {"net spin moment": "in its own antiferromagnetic order"}, "values": {"magnetic order": "antiferromagnetic", "net spin moment": 0.0, "spin moment of Fe": 0.0, "spin moment of Mn": 2.21}}, {"method": "r²SCAN", "program": "our DFT code", "qualified_as": {"magnetic order": "undecided", "net spin moment": "in its own antiferromagnetic order"}, "notes": ["In our tests r²SCAN made most magnetic metals' net moments too large, a few by over half. A weak moment can be several times too large, and even a large one may not be real."], "values": {"magnetic order": "antiferromagnetic", "net spin moment": 0.0, "spin moment of Fe": 2.62, "spin moment of Mn": 3.5}, "vCPU_hours": 0.84, "longest_run": "Our DFT code, r²SCAN single point (8 atoms, 256 k-points, spin-polarised, light settings): 46 s on 4 vCPUs (AMD EPYC)", "notes_on_the_results": {"notes": ["A start with parallel spins that is relaxed from this order's structure ends 0.4 meV per Fe or Mn atom below it, whether or not its spins stayed parallel, which leaves the order in doubt. So the larger difference holds a change of structure, and isn't counted as a coupling of the spins."]}}, {"method": "r²SCAN", "program": "VASP 6.6.1", "qualified_as": {"magnetic order": "undecided", "net spin moment": "in its own antiferromagnetic order"}, "notes": ["In our tests r²SCAN made most magnetic metals' net moments too large, a few by over half. A weak moment can be several times too large, and even a large one may not be real."], "values": {"magnetic order": "antiferromagnetic", "net spin moment": 0.0, "spin moment of Fe": 2.62, "spin moment of Mn": 3.5}, "notes_on_the_results": {"notes": ["A start with parallel spins that is relaxed from this order's structure ends 0.5 meV per Fe or Mn atom below it, whether or not its spins stayed parallel, which leaves the order in doubt. So the larger difference holds a change of structure, and isn't counted as a coupling of the spins."]}}, {"method": "r²SCAN", "program": "ABINIT 10.8.3", "qualified_as": {"magnetic order": "undecided", "net spin moment": "in its own antiferromagnetic order"}, "notes": ["In our tests r²SCAN made most magnetic metals' net moments too large, a few by over half. A weak moment can be several times too large, and even a large one may not be real."], "values": {"magnetic order": "antiferromagnetic", "net spin moment": 0.0, "spin moment of Fe": 2.63, "spin moment of Mn": 3.49}, "notes_on_the_results": {"notes": ["A start with parallel spins that is relaxed from this order's structure ends 0.4 meV per Fe or Mn atom below it, whether or not its spins stayed parallel, which leaves the order in doubt. So the larger difference holds a change of structure, and isn't counted as a coupling of the spins."]}}, {"method": "r²SCAN+D3", "program": "our DFT code", "qualified_as": {"magnetic order": "its energy against the other sort of order wasn't established", "net spin moment": "in its own antiferromagnetic order"}, "notes": ["In our tests, without D3, r²SCAN made most magnetic metals' net moments too large, a few by over half. A weak moment can be several times too large, and even a large one may not be real."], "caution": "Some of these results are doubtful; see the notes after them.", "values": {"magnetic order": "antiferromagnetic", "net spin moment": 0.0, "spin moment of Fe": 2.57, "spin moment of Mn": 3.44}, "vCPU_hours": 0.79, "longest_run": "Our DFT code, r²SCAN+D3 relaxation (8 atoms, 392 k-points, spin-polarised, 16 steps): 24 s on 16 vCPUs (AMD EPYC)", "notes_on_the_results": {"notes": ["By our own fit to the orders' energies, the couplings compete. So a non-collinear order, which this search leaves out, may be lower."]}}, {"method": "r²SCAN+D4", "program": "our DFT code", "qualified_as": {"magnetic order": "its energy against the other sort of order wasn't established", "net spin moment": "in its own antiferromagnetic order"}, "notes": ["In our tests, without D4, r²SCAN made most magnetic metals' net moments too large, a few by over half. A weak moment can be several times too large, and even a large one may not be real."], "caution": "Some of these results are doubtful; see the notes after them.", "values": {"magnetic order": "antiferromagnetic", "net spin moment": 0.0, "spin moment of Fe": 2.59, "spin moment of Mn": 3.46}, "vCPU_hours": 1.0, "longest_run": "Our DFT code, r²SCAN+D4 relaxation (8 atoms, 384 k-points, spin-polarised, 9 steps): 72 s on 16 vCPUs (Intel Xeon)", "notes_on_the_results": {"notes": ["By our own fit to the orders' energies, the couplings compete. So a non-collinear order, which this search leaves out, may be lower."]}}, {"method": "r²SCAN+rVV10", "program": "our DFT code", "qualified_as": {"magnetic order": "its energy against the other sort of order wasn't established", "net spin moment": "in its own antiferromagnetic order"}, "notes": ["In our tests, without rVV10, r²SCAN made most magnetic metals' net moments too large, a few by over half. A weak moment can be several times too large, and even a large one may not be real."], "caution": "Some of these results are doubtful; see the notes after them.", "values": {"magnetic order": "antiferromagnetic", "net spin moment": 0.0, "spin moment of Fe": 2.58, "spin moment of Mn": 3.44}, "vCPU_hours": 1.3, "longest_run": "Our DFT code, r²SCAN+rVV10 relaxation (8 atoms, 384 k-points, spin-polarised, 9 steps): 56 s on 16 vCPUs (Intel Xeon)", "notes_on_the_results": {"notes": ["By our own fit to the orders' energies, the couplings compete. So a non-collinear order, which this search leaves out, may be lower."]}}], "hybrid functionals": [{"method": "B3LYP", "program": "our DFT code", "qualified_as": {"net spin moment": "in its own antiferromagnetic order"}, "notes": ["In a magnetic alloy or element, B3LYP has several states of the d orbitals, and one of lower symmetry may lie below this one. In our tests in HSE06 one did in four of eight such metals, by 0.04 to 0.21 eV per atom. Opposed spins can themselves lower the symmetry and reach such a state, so the difference between the two orders may be off by as much."], "values": {"magnetic order": "antiferromagnetic", "net spin moment": 0.0, "spin moment of Fe": 2.97, "spin moment of Mn": 3.95}, "vCPU_hours": 28, "longest_run": "Our DFT code, B3LYP relaxation (8 atoms, 216 k-points, spin-polarised, 6 steps): 62 min on 16 vCPUs (Intel Xeon)"}, {"method": "HSE06", "program": "our DFT code", "qualified_as": {"net spin moment": "in its own antiferromagnetic order"}, "notes": ["In a magnetic alloy or element, HSE06 has several states of the d orbitals, and one of lower symmetry may lie below this one. In our tests in HSE06 one did in four of eight such metals, by 0.04 to 0.21 eV per atom. Opposed spins can themselves lower the symmetry and reach such a state, so the difference between the two orders may be off by as much."], "values": {"magnetic order": "antiferromagnetic", "net spin moment": 0.0, "spin moment of Fe": 3.13, "spin moment of Mn": 4.05}, "vCPU_hours": 5.7, "longest_run": "Our DFT code, HSE06 relaxation (8 atoms, 216 k-points, spin-polarised, 6 steps): 10 min on 16 vCPUs (AMD EPYC)"}, {"method": "HSE06+D3", "program": "our DFT code", "qualified_as": {"net spin moment": "in its own antiferromagnetic order"}, "notes": ["In a magnetic alloy or element, HSE06+D3 has several states of the d orbitals, and one of lower symmetry may lie below this one. In our tests in HSE06 one did in four of eight such metals, by 0.04 to 0.21 eV per atom. Opposed spins can themselves lower the symmetry and reach such a state, so the difference between the two orders may be off by as much."], "values": {"magnetic order": "antiferromagnetic", "net spin moment": 0.0, "spin moment of Fe": 3.06, "spin moment of Mn": 3.98}, "vCPU_hours": 8.8, "longest_run": "Our DFT code, HSE06+D3 relaxation (8 atoms, 216 k-points, spin-polarised, 5 steps): 12 min on 16 vCPUs (AMD EPYC)"}, {"method": "HSEsol", "program": "our DFT code", "qualified_as": {"net spin moment": "in its own antiferromagnetic order"}, "notes": ["In a magnetic alloy or element, HSEsol has several states of the d orbitals, and one of lower symmetry may lie below this one. In our tests in HSE06 one did in four of eight such metals, by 0.04 to 0.21 eV per atom. Opposed spins can themselves lower the symmetry and reach such a state, so the difference between the two orders may be off by as much."], "values": {"magnetic order": "antiferromagnetic", "net spin moment": 0.0, "spin moment of Fe": 3.05, "spin moment of Mn": 3.96}, "vCPU_hours": 7.6, "longest_run": "Our DFT code, HSEsol relaxation (8 atoms, 216 k-points, spin-polarised, 5 steps): 9.0 min on 16 vCPUs (AMD EPYC)"}, {"method": "PBE0", "program": "our DFT code", "qualified_as": {"net spin moment": "in its own antiferromagnetic order"}, "notes": ["In a magnetic alloy or element, PBE0 has several states of the d orbitals, and one of lower symmetry may lie below this one. In our tests in HSE06 one did in four of eight such metals, by 0.04 to 0.21 eV per atom. Opposed spins can themselves lower the symmetry and reach such a state, so the difference between the two orders may be off by as much."], "values": {"magnetic order": "antiferromagnetic", "net spin moment": 0.0, "spin moment of Fe": 3.12, "spin moment of Mn": 4.05}, "vCPU_hours": 14, "longest_run": "Our DFT code, PBE0 relaxation (8 atoms, 216 k-points, spin-polarised, 7 steps): 16 min on 16 vCPUs (AMD EPYC)"}, {"method": "r²SCAN0", "program": "our DFT code", "qualified_as": {"net spin moment": "in its own antiferromagnetic order"}, "notes": ["In a magnetic alloy or element, r²SCAN0 has several states of the d orbitals, and one of lower symmetry may lie below this one. In our tests in HSE06 one did in four of eight such metals, by 0.04 to 0.21 eV per atom. Opposed spins can themselves lower the symmetry and reach such a state, so the difference between the two orders may be off by as much."], "values": {"magnetic order": "antiferromagnetic", "net spin moment": 0.0, "spin moment of Fe": 3.3, "spin moment of Mn": 4.2}, "vCPU_hours": 14, "longest_run": "Our DFT code, r²SCAN0 relaxation (8 atoms, 216 k-points, spin-polarised, 8 steps): 17 min on 16 vCPUs (AMD EPYC)"}, {"method": "r²SCANh", "program": "our DFT code", "qualified_as": {"net spin moment": "in its own antiferromagnetic order"}, "notes": ["In a magnetic alloy or element, r²SCANh has several states of the d orbitals, and one of lower symmetry may lie below this one. In our tests in HSE06 one did in four of eight such metals, by 0.04 to 0.21 eV per atom. Opposed spins can themselves lower the symmetry and reach such a state, so the difference between the two orders may be off by as much."], "values": {"magnetic order": "antiferromagnetic", "net spin moment": 0.0, "spin moment of Fe": 2.98, "spin moment of Mn": 3.9}, "vCPU_hours": 7.4, "longest_run": "Our DFT code, r²SCANh relaxation (8 atoms, 216 k-points, spin-polarised, 5 steps): 8.4 min on 16 vCPUs (AMD EPYC)"}]}, "without_a_value": [{"methods": ["PBE+U in our DFT code"], "why": "Our set-up doesn't run it: PBE+U's Hubbard U and elements' energies were fitted to oxides, and don't hold in an alloy."}, {"methods": ["SCAN in VASP"], "why": "Our set-up doesn't run it."}, {"methods": ["r²SCAN-L in VASP"], "why": "Our set-up doesn't run it."}], "notes_on_the_results": {"notes_on_several_methods": [{"methods": ["r²SCAN", "r²SCAN+D3", "r²SCAN+D4", "r²SCAN+rVV10"], "note": "Its relaxed structure has space group I4/mmm."}, {"methods": ["B3LYP", "HSE06", "HSE06+D3", "HSEsol", "PBE0", "r²SCAN0", "r²SCANh"], "note": "Its relaxed structure has space group I4mm."}]}}